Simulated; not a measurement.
{"formula": "BaPd4SnP2", "space_group": "P4/mmm", "property": "Bader charges", "method": {"name": "r²SCAN, with Bader's analysis of the density", "program": "our DFT code", "known_error": "In our tests on over 100 crystals, our DFT code's and VASP's mean charges of an element differed by 0.01 e in the median, and by about 0.3 e at most, in perchlorates, where our DFT code's match a calculation with all the electrons."}, "notes": ["A Bader charge is not an oxidation state: in a salt it's usually smaller, and in an alloy it also counts how the atoms share the space.", "Our own script averages the atoms' charges, and gives any maximum of the density on a bond between two like atoms of a non-metal or metalloid to those atoms.", "Electrons between the atoms, as in an electride, count as an atom's unless the density has a maximum there.", "The values leave out spin–orbit coupling."], "values": {"mean_charges_e": {"Ba": 1.38, "Pd": -0.28, "Sn": 0.73, "P": -0.5}, "mean_basin_volumes_Å3": {"Ba": 26.5, "Pd": 19.1, "Sn": 18.7, "P": 21.1}}, "structure": {"cell": {"a": 4.108, "c": 9.715}, "sites": [["Ba", "1a", 0, 0, 0], ["Pd", "4i", 0, 0.5, 0.3147], ["Sn", "1b", 0, 0, 0.5], ["P", "2h", 0.5, 0.5, 0.1941]], "relaxed_in": "r²SCAN", "starting_structure": "a calculated one from the Alexandria database"}, "ground_state": {"method": "r²SCAN", "program": "our DFT code", "energy_above_hull_meV_per_atom": 58, "magnetic_order": "none"}, "run_times": {"this_property": ["Our DFT code, r²SCAN single point with Bader charges (8 atoms, 576 k-points): 23 s on 4 vCPUs (AMD EPYC)."]}}